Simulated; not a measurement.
{"formula": "UCo3B2", "space_group": "P6/mmm", "property": "electric field gradients and quadrupole couplings", "method": {"name": "r²SCAN", "program": "dft", "known_error": "In our tests on 74 crystals, none a known magnet or with a U, 83 quadrupole couplings lay typically 10% from the measured ones, but small ones can be far off, and in four salts with nearly degenerate d orbitals Fe's Mössbauer splittings were mostly 1.6 to 3 times too large."}, "notes": ["The gradients are for atoms at rest. Vzz is the tensor's principal value of largest size. A coupling is the size of eQVzz/h, for the isotope's tabulated quadrupole moment Q (Stone, IAEA, INDC(NDS)-0833, 2021).", "Spin–orbit coupling is left out, which can move the gradients at and beside U. In our tests it moved some heavy elements' by next to nothing, and Bi's in Bi₂Se₃ by over half.", "The gradients are those of the magnetic state, whose order, uneven filling of the orbitals or slight distortion can give a site a gradient or an asymmetry that the structure's symmetry forbids. Where it makes a site's atoms differ, the largest is given. An NQR line leaves out the hyperfine field of that order, which would split it.", "The remaining notes are on the crystal's structure and ground state.", "A partly filled 5f shell has several states in r²SCAN, and a calculation can end in one that is up to 0.1 eV per atom above the lowest, with another gap and another ranking of the magnetic orders. In our tests, r²SCAN's volumes for metals with moments on uranium ran from 4% too small to 7% too large.", "DFT can miss strong correlation in the 5f bands of uranium, so the real states at the Fermi level may be quite different.", "r²SCAN can give a metal moments that are too large, or that the real one lacks, and can choose the wrong order."], "caution": "Some of these results are doubtful; see the notes after them.", "structure": {"cell": {"a": 4.954, "c": 3.005}, "sites": [["U", "1a", 0, 0, 0], ["Co", "3g", 0.5, 0, 0.5], ["B", "2c", "1/3", "2/3", 0]], "relaxed_in": "r²SCAN", "starting_structure": "a measured one from the Crystallography Open Database"}, "values": {"sites": {"U": {"Vzz_1e21_V_per_m2": null}, "Co": {"Vzz_1e21_V_per_m2": -2.56, "asymmetry": 0.87, "isotope": "59Co", "quadrupole_coupling_size_MHz": 26.0, "highest_NQR_line_MHz": 5.12}, "B": {"Vzz_1e21_V_per_m2": -0.42, "asymmetry": 0.0, "Vzz_axis": "along c", "isotope": "11B", "quadrupole_coupling_size_MHz": 0.409, "highest_NQR_line_MHz": 0.204}}}, "ground_state": {"method": "r²SCAN", "program": "dft", "energy_above_hull_meV_per_atom": 0, "magnetic_order": "ferromagnetic"}, "notes_on_the_results": {"notes": ["In 10²¹ V/m², Vzz comes out as +101 (asymmetry 0.00) at U. That isn't given as a value, since the f shell may be partly filled, and this calculation can't be relied on for which of its orbitals are filled.", "By Löwdin's projections, B's p orbital along the axis of Vzz holds 0.93 electrons, and the two across it 0.86 each on average. These counts move charge from anions to cations, so they compare only between sites with like neighbours, and to about 0.03 electron. In our tests an imbalance of under 0.2 electron followed the gradient poorly.", "At Co, a coarser mesh of k-points may change the gradient by up to a quarter, or by 0.04 × 10²¹ V/m² where it is small.", "Where the asymmetry is near 1, Vzz's sign and axis say little.", "The remaining notes are on the crystal's structure and ground state.", "The ground state's moments on uranium are the spins alone, without the orbital moments that spin–orbit coupling brings. The real moments on uranium, and their order, may be quite different, and in many such metals they vanish.", "Spin–orbit coupling takes the ground state's density of states at the Fermi level from 0.40 to 0.65 per eV per atom. So large a change may come from a sharp peak, and is then unreliable."]}, "run_times": {"this_property": ["r²SCAN single point with electric field gradients (6 atoms, 7,803 k-points, spin-polarised): 53 s on 16 vCPUs (Intel Xeon).", "r²SCAN single point with electric field gradients (6 atoms, 3,549 k-points, spin-polarised): 89 s on 4 vCPUs (AMD EPYC).", "r²SCAN single point (6 atoms, 2,304 k-points, spin-polarised): 44 s on 4 vCPUs (AMD EPYC).", "Together these used 23 vCPU-minutes."]}}